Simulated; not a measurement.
{"film": "amorphous GeS₂", "gas": "HCl", "method": "Plane-wave PAW DFT in VASP 6.6.1, at Γ, in fixed periodic cells with one neutral molecule or atom of the gas. The learned potential PET-MAD-S 1.6, with D3, proposed the sites and paths, and chose the optimiser's steps. Any structure here was then relaxed on r²SCAN+rVV10's own forces, with a cutoff of 400 eV and VASP's standard PAW datasets for most non-metals. Those settings also gave the vibrations, and leave multiple bonds such as N₂'s about 1% too long. Energies are single points at those structures, with more accurate datasets and a cutoff of 600 eV, in r²SCAN+rVV10, rev-vdW-DF2, PBE0-D3(BJ) and r²SCAN. The last lacks long-range dispersion, and any of them may prefer another site or path than the first's. Spin is assumed to be absent. Energies have no zero-point or thermal term, unless they say so.", "cells": "The film is modelled by 6 periodic cells, with no surface, which were chosen from 10 for a low energy and a wide gap. First a learned NEP potential quenched them from the melt at a median of about 0.5 K/ps under 0.3 GPa, and the learned PET-MAD-S 1.6 annealed those. r²SCAN, in an earlier build of our DFT code, then aged each by keeping whichever of over 100 local disturbances lowered it, and r²SCAN+rVV10 relaxed it to zero stress. This case tried 5 of them, with their atoms relaxed again in VASP.", "check_against_measurements": "This case has no verdict of its own. r²SCAN+rVV10's medians, with zero-point energy, were compared with measurements by marks that were set beforehand. Plain, melt-quenched amorphous SiO₂ passes, against silica glass. For He, Ne, H₂, O₂, Ar and N₂ the barriers to diffusion are off by 0.11 eV (14%) on average, and the permeabilities, at 200 to 1,000 °C, by a factor of 5. With Kr too, the permeabilities' activation energies are off by 0.16 eV (19%). Ar's barriers are too high, and O₂'s and N₂'s too low. SiO₂ of ordinary density that was built by bond switching is too open: its permeabilities are about 30 times too high, and their activation energies just miss their mark of 25%. A looser set of four barriers to diffusion, whose real films may differ from these cells, is off by 44%, and misses its mark of 35%. He's in amorphous ZrSiO₄ is within 1%, and water's is too low by under 10% in SiO₂ and by about a quarter in porous SiCOH, but H₂'s in hydrogenated carbon is six times too high. Against membranes that probably have pores or defects, with no mark, the activation energies of He and H₂ in SiC:H are six to eight times too high, and in the most methylated SiCOH, He's is about 20% too high and CO₂'s a third of the measured one. So a deposited film may pass a gas far more easily than these cells do.", "known_errors": "These are of the barrier to permeation in r²SCAN+rVV10, with percentages of the values' mean size. A case's cells scatter by 0.42 eV (37%) on average, as a standard deviation, so a median of five is itself rough. In cells of 22 films, nearly all of light elements, eight k-points or single points in a second code (our DFT code) each moved it by under 0.01 eV (under 1%) on average. Relaxing at the final settings moved it by 0.02 eV (1%), mostly through one cell that fell by a fifth. In the learned potential, eight copies of the cell with one molecule lowered it by 0.04 eV (3%) on average, and by up to 0.12 eV, in the 20 that converged. A harder search from another seed gave the same value, to 0.03 eV, in 24 of 28 cells, a lower one in two, a higher one in one, and no path in one. ", "film_alone": {"atoms_in_a_cell": {"Ge": 34, "S": 68}, "density_g_per_cm3": 2.72, "median_gap_at_Γ_eV": {"r²SCAN+rVV10": 1.5, "rev-vdW-DF2": 1.31, "PBE0-D3(BJ)": 2.79, "r²SCAN": 1.51}}, "definitions": "A cell's path is the lowest that was found on which the gas can go on without end, in any one direction, through the periodic film. A window is a narrow place between two voids, and a top is a maximum of the energy along a path. The barrier to permeation is the highest top's energy minus the free gas's, and is negative where the whole path lies below that. The barrier to diffusion is that top's energy minus the cell's lowest site's, for a gas that has come to equilibrium among the sites. The gas has to stay whole, with no new covalent bond, though it may bind to a metal's ion, and H₂O, NH₃, HF and H₂ to any cation. Nothing here includes pinholes, cracks, grain boundaries, pores wider than a cell or transport after a reaction, any of which can carry far more in a real film. The potential searched the windows, dropping any hop in which the gas reacts, and it alone shows that a path joins up. DFT converged those of its tops that could be the highest, and their rivals, and then relaxed to both sides of the highest. A ring is a loop of the film's bonds at that top. The gas is followed in straight lines from the top to the minima on both sides, and may cross the smallest ring well before or after the top, which counts only if that ring is still whole. A larger ring is also named if one was found around the gas at the top. A top's lowest vibration is taken for the one along the path, and is left out. The gas's vibrations are harmonic, with the film held. One whose force constant is negative or under 0.05 eV/Å² is listed as soft, and is raised to that wherever it's used. The film's strain energy is that of its atoms as they stand, with the gas taken away, minus the relaxed film's. Two of the film's atoms count as bonded up to 0.33 Å beyond their covalent radii's sum, but not a metal to a metal, Si or Ge, nor two cations that only share an edge. A bond is listed as broken or made only if their distance also changes by more than 0.5 Å.", "cells_with_a_value": 4, "doubts": ["Some of these results are doubtful; see the notes after them."], "median_barrier_to_permeation_eV": {"r²SCAN+rVV10": 0.36, "rev-vdW-DF2": 0.39, "PBE0-D3(BJ)": 0.21, "r²SCAN": 0.64}, "methods_with_dispersion_agree_on_that": {"on_the_sign": true, "spread_eV": 0.18, "as_a_percent_of_r²SCAN+rVV10's": 50}, "median_barrier_to_diffusion_eV": {"r²SCAN+rVV10": 0.77, "rev-vdW-DF2": 0.79, "PBE0-D3(BJ)": 0.64, "r²SCAN": 0.81}, "r²SCAN+rVV10's_medians_with_the_gas's_zero-point_energy_eV": {"permeation": 0.41, "diffusion": 0.78}, "rough_permeability": {"about": "By transition-state theory at each cell's highest top alone: (kT/h) × (q_top/q_gas) × exp(−E/kT) × L²/(3V) ÷ RT. E is the barrier to permeation with no zero-point energy, L the path's repeat and V the cell's volume. q_top is the partition function of the gas's vibrations there, less the lowest, and q_gas the free ideal gas's in a unit volume, both from the bottoms of their wells. Every method takes r²SCAN+rVV10's vibrations. For a dilute gas, the flux through a film is this times the difference in pressure, divided by the thickness. It leaves out other paths and tops, tunnelling, the film's own motion and any change in the film on heating. It's therefore uncertain by a power of ten at best, and by many where the barrier is high, the film is cold or the cells differ. At 25 °C the median cell's lowest site would be half full at about 1e4 Pa, above which the gas isn't dilute and this may not hold.", "median_log10_of_mol_per_m_s_Pa": {"25 °C": {"r²SCAN+rVV10": -21.9, "rev-vdW-DF2": -22.3, "PBE0-D3(BJ)": -19.3, "r²SCAN": -26.6}, "200 °C": {"r²SCAN+rVV10": -19.4, "rev-vdW-DF2": -19.6, "PBE0-D3(BJ)": -17.7, "r²SCAN": -22.3}, "400 °C": {"r²SCAN+rVV10": -18.0, "rev-vdW-DF2": -18.2, "PBE0-D3(BJ)": -16.9, "r²SCAN": -20.1}}, "r²SCAN+rVV10's_in_each_cell": {"25 °C": [-25.9, -21.5, -16.6, -22.3], "200 °C": [-22.0, -19.2, -15.8, -19.5], "400 °C": [-20.0, -18.0, -15.3, -18.1]}}, "by_cell": {"cell 1": {"search": "The potential tried 75 windows and relaxed 105 hops among 143 sites, in 66,971 force calls. The path repeats after 14.2 Å. DFT was run at 10 of its 16 tops, and at 4 of rival paths.", "highest_top": {"energy_above_the_free_gas_eV": {"r²SCAN+rVV10": 0.58, "rev-vdW-DF2": 0.55, "PBE0-D3(BJ)": 0.51, "r²SCAN": 0.85}, "r²SCAN+rVV10": {"it_is": "a converged saddle", "zero-point_energy_above_the_free_gas's_eV": 0.04, "gas's_wavenumbers_per_cm": [160, 190, 460, 530, 2280], "gas's_bonds_Å": [1.325], "nearest_contacts_Å": "H···S 1.97, Cl···S 3.03, Cl···S 3.04, H···Ge 3.06, Cl···S 3.11, Cl···S 3.15", "gas's_Bader_charge": -0.06, "from_its_centre_to_the_untouched_film's_nearest_atom_Å": 2.56, "film's_largest_move_Å": "S 0.68", "film's_strain_energy_eV": 0.44, "film's_bonds_changed": "none", "gas's_atoms_from_its_centre_Å": "Cl 0.02 0.03 0.02; H -0.60 -0.94 -0.64", "film's_atoms_within_4_Å_of_that_centre": "S -2.74 0.49 1.18; S 2.43 0.34 1.84; S 2.48 -0.17 -1.86; S 0.52 3.05 0.78; S -2.03 -2.02 -1.48; S -0.37 -1.80 2.92; Ge 3.52 -0.53 0.08; Ge -3.62 -1.12 -0.15"}}, "barrier_to_diffusion_eV": {"r²SCAN+rVV10": 1.03, "rev-vdW-DF2": 0.98, "PBE0-D3(BJ)": 0.96, "r²SCAN": 1.04}, "the_step_across_that_top_in_r²SCAN+rVV10": {"gas's_move_Å": 5.7, "film's_largest_move_Å": 1.1, "smallest_ring_found_that_the_gas_passes_through": "Ge₉S₉", "top_above_the_minima_on_its_two_sides,_at_the_relaxations'_settings_eV": [0.72, 0.19]}}, "cell 3": {"search": "The potential tried 74 windows and relaxed 106 hops among 101 sites, in 57,668 force calls. The path repeats after 13.8 Å. DFT was run at 2 of its 7 tops, and at 2 of rival paths.", "highest_top": {"energy_above_the_free_gas_eV": {"r²SCAN+rVV10": 0.33, "rev-vdW-DF2": 0.36, "PBE0-D3(BJ)": 0.15, "r²SCAN": 0.59}, "r²SCAN+rVV10": {"it_is": "a converged saddle", "zero-point_energy_above_the_free_gas's_eV": 0.04, "gas's_wavenumbers_per_cm": [110, 190, 510, 560, 2250], "gas's_bonds_Å": [1.328], "nearest_contacts_Å": "H···S 2.01, H···Ge 2.96, Cl···S 3.09, Cl···Ge 3.25, Cl···S 3.28, Cl···S 3.37", "gas's_Bader_charge": -0.09, "from_its_centre_to_the_untouched_film's_nearest_atom_Å": 2.37, "film's_largest_move_Å": "S 0.91", "film's_strain_energy_eV": 0.48, "film's_bonds_changed": "none", "gas's_atoms_from_its_centre_Å": "Cl 0.02 -0.01 0.03; H -0.63 0.35 -1.07", "film's_atoms_within_4_Å_of_that_centre": "S 0.81 -0.87 2.89; S -1.31 0.38 -2.96; Ge -1.20 0.14 3.04; S 2.37 -0.36 -2.23; S -1.35 2.18 2.20; S -2.72 -1.11 2.01; Ge 0.83 0.34 -3.65"}}, "barrier_to_diffusion_eV": {"r²SCAN+rVV10": 0.69, "rev-vdW-DF2": 0.69, "PBE0-D3(BJ)": 0.55, "r²SCAN": 0.69}, "the_step_across_that_top_in_r²SCAN+rVV10": {"gas's_move_Å": 4.3, "film's_largest_move_Å": 0.5, "smallest_ring_found_that_the_gas_passes_through": "our search found none, but can miss a large one", "top_above_the_minima_on_its_two_sides,_at_the_relaxations'_settings_eV": [0.4, 0.63]}}, "cell 4": {"search": "The potential tried 73 windows and relaxed 58 hops among 93 sites, in 31,370 force calls. The path repeats after 20.2 Å. DFT was run at 2 of its 16 tops, and at 4 of rival paths.", "highest_top": {"energy_above_the_free_gas_eV": {"r²SCAN+rVV10": 0.08, "rev-vdW-DF2": 0.06, "PBE0-D3(BJ)": 0.04, "r²SCAN": 0.32}, "r²SCAN+rVV10": {"it_is": "the highest of a few structures that were relaxed across the path, as no saddle converged near the proposed one", "zero-point_energy_above_the_free_gas's_eV": 0.04, "gas's_wavenumbers_per_cm": [110, 150, 160, 400, 2700], "gas's_bonds_Å": [1.295], "nearest_contacts_Å": "H···S 2.26, Cl···S 3.03, H···S 3.15, Cl···S 3.30, H···S 3.42, H···Ge 3.78", "gas's_Bader_charge": -0.04, "from_its_centre_to_the_untouched_film's_nearest_atom_Å": 2.68, "film's_largest_move_Å": "S 0.45", "film's_strain_energy_eV": 0.24, "film's_bonds_changed": "none", "gas's_atoms_from_its_centre_Å": "Cl 0.03 -0.01 0.00; H -1.18 0.42 0.10", "film's_atoms_within_4_Å_of_that_centre": "S 2.41 -1.86 -0.25; S -0.96 -3.15 0.16; S -0.07 3.16 -0.98; S -2.94 1.08 1.37; S 2.22 2.63 1.75"}}, "barrier_to_diffusion_eV": {"r²SCAN+rVV10": 0.51, "rev-vdW-DF2": 0.51, "PBE0-D3(BJ)": 0.5, "r²SCAN": 0.58}, "the_step_across_that_top_in_r²SCAN+rVV10": {"gas's_move_Å": 3.8, "film's_largest_move_Å": 0.3, "smallest_ring_found_that_the_gas_passes_through": "Ge₁₂S₁₂", "top_above_the_minima_on_its_two_sides,_at_the_relaxations'_settings_eV": [0.41, 0.32]}}, "cell 5": {"search": "The potential tried 74 windows and relaxed 79 hops among 93 sites, in 51,002 force calls. The path repeats after 13.7 Å. DFT was run at 1 of its 11 tops, and at 5 of rival paths.", "highest_top": {"energy_above_the_free_gas_eV": {"r²SCAN+rVV10": 0.4, "rev-vdW-DF2": 0.42, "PBE0-D3(BJ)": 0.26, "r²SCAN": 0.69}, "r²SCAN+rVV10": {"it_is": "the highest of a few structures that were relaxed across the path, as no saddle converged near the proposed one", "zero-point_energy_above_the_free_gas's_eV": 0.04, "gas's_wavenumbers_per_cm": [120, 140, 220, 280, 2870], "gas's_bonds_Å": [1.284], "nearest_contacts_Å": "H···S 2.69, H···S 2.76, Cl···S 2.95, H···S 3.54, Cl···Ge 3.68, H···S 3.77", "gas's_Bader_charge": -0.01, "from_its_centre_to_the_untouched_film's_nearest_atom_Å": 2.34, "film's_largest_move_Å": "S 1.21", "film's_strain_energy_eV": 0.49, "film's_bonds_changed": "none", "gas's_atoms_from_its_centre_Å": "Cl -0.01 0.03 0.00; H 0.31 -1.21 0.06", "film's_atoms_within_4_Å_of_that_centre": "S -0.02 2.92 0.62; S -2.06 -1.94 1.29; S 2.08 -1.57 -1.92; Ge -2.41 -0.30 2.77; S -0.50 0.41 3.75; Ge 2.24 0.35 -3.13; S -2.35 -1.19 -2.82; S 2.46 2.35 -2.02; Ge -1.67 2.90 2.13"}}, "barrier_to_diffusion_eV": {"r²SCAN+rVV10": 0.85, "rev-vdW-DF2": 0.89, "PBE0-D3(BJ)": 0.73, "r²SCAN": 0.92}, "the_step_across_that_top_in_r²SCAN+rVV10": {"gas's_move_Å": 3.5, "film's_largest_move_Å": 1.3, "smallest_ring_found_that_the_gas_passes_through": "our search found none, but can miss a large one", "top_above_the_minima_on_its_two_sides,_at_the_relaxations'_settings_eV": [0.37, 0.38]}}}, "notes_on_the_results": {"doubts": ["The gas broke up or bonded to the film in 45 of the learned potential's 1482 relaxations to a site. Those runs are left out. Many starts force it into tight places, so that share isn't a likelihood. Such a reaction could hold it more tightly, or carry it through in another form. A path also has to go round any hop in which it reacts, which can make the barrier far higher.", "There is no value in cell 2. r²SCAN+rVV10 was run at 16 of the proposed tops, which left no path whose highest top it had converged.", "A cell with no path may be one of the higher ones, which would leave the medians too low."]}, "run_times": ["r²SCAN+rVV10 relaxation and vibrations of the free gas, in VASP (2 atoms): 303 s on 16 vCPUs (Intel Xeon).", "single points in r²SCAN+rVV10, then rev-vdW-DF2, then r²SCAN, then PBE0-D3(BJ), in VASP, 15 runs (2 to 104 atoms): 176 to 8,133 s each on 16 vCPUs (AMD EPYC, Intel Xeon).", "r²SCAN+rVV10 relaxation of the film alone, in VASP, 10 runs (102 atoms): 590 to 2,631 s each on 16 vCPUs (AMD EPYC, Intel Xeon).", "the search for sites and paths with the learned potential PET-MAD-S 1.6, 5 runs (104 atoms): 4,225 to 7,564 s each on 16 vCPUs (AMD EPYC, Intel Xeon).", "r²SCAN+rVV10 relaxation of the gas at a site, in VASP, 20 runs (104 atoms): 418 to 6,522 s each on 16 vCPUs (AMD EPYC, Intel Xeon).", "r²SCAN+rVV10 search for the saddle at a top, in VASP, 45 runs (104 atoms): 986 to 20,677 s each on 16 vCPUs (AMD EPYC, Intel Xeon).", "r²SCAN+rVV10 relaxations from both sides of the highest top, in VASP, 4 runs (104 atoms): 4,017 to 7,533 s each on 16 vCPUs (AMD EPYC, Intel Xeon).", "single points in r²SCAN+rVV10, in VASP, 9 runs (102 atoms): 634 to 928 s each on 16 vCPUs (AMD EPYC, Intel Xeon).", "r²SCAN+rVV10 vibrations of the gas in the held film, in VASP, 9 runs (104 atoms): 2,037 to 4,185 s each on 16 vCPUs (AMD EPYC, Intel Xeon).", "a search for the saddle at a top, in VASP, with no result as it passed its time limit: 28,804 s on 16 vCPUs (AMD EPYC).", "r²SCAN+rVV10 search for the saddle at a top, in VASP (104 atoms): 11,328 s on 32 vCPUs (AMD EPYC)."]}